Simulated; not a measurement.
{"formula": "GdY2Mg3HgAl2", "space_group": "Amm2", "property": "orbital make-up of the electronic states", "method": {"name": "r²SCAN, with Löwdin's projections of the states", "program": "our DFT code", "known_error": "In our tests on 61 crystals, our DFT code and VASP agreed within 0.05 eV on a centre and 1 point on a share nine times in ten, but another choice of orbitals often changes a share by 10 to 60% of itself, and typically moves a centre by 0.1 eV, or by 0.3 for an early metal's d and 0.7 for a metal's p."}, "notes": ["Our DFT code projects the states on free atoms' orbitals, made orthogonal by Löwdin's method, and our own script averages over energy, so counts and shares are approximate.", "A shell's centre is the mean energy of the middle 80% of its filled states, over all its element's atoms, and its marks are the means around their 10% and 90% points. Its count includes its share of the bonds, so a formally empty shell has one too.", "r²SCAN puts Gd's filled 4f states about 3 eV too high, and its empty ones too low.", "Energies are from the Fermi level, and states are counted down to −12 eV, or −17 for Gd 5d, Y 4d, Hg 5d and Al 3p. A shell may have gaps between its marks, so its centre is a mean and needn't be a level. Weight in a distant band can pull a mark far out, and the centre too.", "Densities of states are of both spins, and are converged to about 5%, except beside narrow peaks and in dips. Those at the Fermi level are averaged over about 0.1 eV, so beside a steep edge they take in its tail.", "The rest of the states lies in shells that aren't named, such as most elements' outer s, or in no orbital, as between the atoms. Most metals' empty p shells aren't projected on, so their neighbours' counts and shares take in part of that weight.", "The d shells of Gd and Y are wide enough to take in part of the neighbours' states, so their weight in the filled states and at the Fermi level can be too high.", "These states are calculated without spin–orbit coupling, which would split Gd 4f and Hg 5d.", "The remaining notes are on the crystal's structure and ground state.", "r²SCAN can choose the wrong magnetic order in a metal."], "structure": {"cell": {"a": 4.542, "b": 12.851, "c": 7.388}, "sites": [["Gd", "2a", 0, 0, 0], ["Y", "4d", 0, 0.2117, 0.3648], ["Mg", "2b", 0.5, 0, 0.3331], ["Mg", "4e", 0.5, 0.1212, 0.6975], ["Hg", "2a", 0, 0, 0.5739], ["Al", "4e", 0.5, 0.1672, 0.0766]], "relaxed_in": "r²SCAN", "starting_structure": "a calculated one from the Open Quantum Materials Database"}, "values": {"filled_shells": {"Gd 5d": {"electrons_per_atom": 2.4, "centre_eV": -1.46, "lower_mark_eV": -4.6, "upper_mark_eV": -0.3}, "Gd 4f": {"electrons_per_atom": 7.0, "centre_eV": -5.39, "lower_mark_eV": -5.4, "upper_mark_eV": -5.3}, "Y 4d": {"electrons_per_atom": 2.3, "centre_eV": -1.42, "lower_mark_eV": -4.6, "upper_mark_eV": -0.3}, "Hg 5d": {"electrons_per_atom": 9.9, "centre_eV": -7.81, "lower_mark_eV": -8.0, "upper_mark_eV": -7.7}, "Al 3p": {"electrons_per_atom": 2.9, "centre_eV": -1.48, "lower_mark_eV": -3.4, "upper_mark_eV": -0.4}}, "states_at_the_fermi_level_per_eV_per_atom": 0.44, "mean_states_per_eV_per_atom_in_ranges_from_the_fermi_level": {"−1.5 to 0 eV": 0.73, "−0.3 to 0 eV": 0.55, "0 to 0.3 eV": 0.31, "0 to 1.5 eV": 0.52}, "shares_at_the_fermi_level_percent": {"Y 4d": 34, "Al 3p": 26, "Gd 5d": 16, "Gd 4f": 1, "the rest": 22}, "states_at_the_fermi_level_per_eV_per_atom_of_its_element": {"Gd 5d": 0.66, "Gd 4f": 0.032, "Y 4d": 0.68, "Hg 5d": 0.01, "Al 3p": 0.53}}, "ground_state": {"method": "r²SCAN", "program": "our DFT code", "energy_above_hull_meV_per_atom": 0, "magnetic_order": "antiferromagnetic"}, "notes_on_the_results": {"notes": ["Within 1.5 eV of the Fermi level the density of states, per eV and atom and averaged over about 0.1 eV, is highest (1.25) at −0.70 eV. It stays above half of that from −0.97 to −0.28 eV. Within 1.5 eV of the Fermi level it is lowest (0.22) at +0.35 eV."]}, "run_times": {"this_property": ["Our DFT code, r²SCAN single point with density of states (18 atoms, 120 k-points, 675-point k-mesh for the density of states, spin-polarised): 7.7 min on 16 vCPUs (Intel Xeon)."]}}